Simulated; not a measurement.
{"formula": "ReB2", "space_group": "P6_3/mmc", "property": "surface energy and work function", "of": {"face": "(1 0 -1 1)", "terminations": ["B, with Re at 0.31 Å beneath it as cut", "B, with B at 0.57 Å beneath it as cut"]}, "method": {"name": "r²SCAN on a slab", "program": "dft", "known_error": "In our r²SCAN tests, work functions were 0.2 eV too low on average and up to 0.7 (37 faces of 16 crystals), and five elements' mean surface energies within 21% of measurement; compounds' are untested."}, "notes": ["The surface stress is rough: in our test on one face of a metal, it went from 0.8 to 1.9 N/m with the mesh and the thickness.", "The cut breaks 26.3 Re–B (2.22 to 2.25 Å), 17.5 Re–Re (2.90 Å) and 8.8 B–B (1.82 Å) bonds per nm², for the two new faces together.", "The slab's two sides differ, so its energy and stress are their means, and any pair of numbers is in the order of the terminations.", "The slab is bare and stoichiometric. A learned potential (PET-OMat) chose its cut and starting positions, from which r²SCAN relaxed it, with its middle held. A reconstruction may have been missed, and no other thickness was tried.", "The values leave out spin–orbit coupling."], "structure": {"cell": {"a": 2.903, "c": 7.461}, "sites": [["Re", "2c", "1/3", "2/3", 0.25], ["B", "4f", "1/3", "2/3", 0.5481]], "relaxed_in": "r²SCAN", "starting_structure": "a measured one from the Crystallography Open Database", "slab": {"atoms": 30, "thickness_A": 11.9, "surface_cell": {"a": 2.9, "b": 8.01, "gamma": 79.6}}}, "values": {"mean_surface_energy_J_per_m2": 3.93, "work_function_eV": [4.89, 5.13], "mean_tensile_surface_stress_averaged_over_directions_N_per_m": 0.8, "outer_atoms_move_out_from_slab_middle_A": [{"B": -0.14}, {"B": -0.41}]}, "ground_state": {"method": "r²SCAN", "program": "dft", "energy_above_hull_meV_per_atom": 0, "magnetic_order": "none"}, "run_times": {"this_property": ["The learned potential PET-OMat, first guess at the structure, which DFT may not use (6 atoms): 7 s on 4 vCPUs (AMD EPYC).", "The learned potential PET-OMat, screening and relaxations of candidate slabs, 3 runs (at most 112 atoms): from 32 s (1 face) to 4.3 min (13 faces) on 16 vCPUs (AMD EPYC), summing to 6.2 min.", "r²SCAN relaxation in a fixed cell, 3 runs (cell with vacuum): from 9 s (12 atoms, 169 k-points, 5 steps) to 38 s (30 atoms, 65 k-points, 6 steps) on 16 vCPUs (AMD EPYC), summing to 63 s.", "r²SCAN single point, 2 runs (30 atoms, cell with vacuum): 27 s (152 k-points) and 48 s (133 k-points) on 16 vCPUs (AMD EPYC).", "r²SCAN single point, 4 runs: from 12 s (6 atoms, 3,249 k-points) to 71 s (6 atoms, 3,724 k-points) on 4 vCPUs, summing to 2.3 min.", "Together these used 2.4 vCPU-hours.", "These runs were for 3 cuts of its faces together."]}}